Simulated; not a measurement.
{"formula": "Li3Ba2TaN4", "space_group": "C2/c", "property": "large polarons", "method": {"name": "r²SCAN, by Fröhlich's model and Feynman's solution of it, from the band masses, the Born charges and the vibrations at Γ", "program": "dft", "known_error": "In our tests on six simple semiconductors and halides, the electrons' coupling lay within 20% of the value that follows from measurements in five (listed by Devreese, arXiv:cond-mat/0004497) and was half of it in CuCl (whose measured phonon we took from memory), and holes, edges of d or f bands and compounds of Pb, Bi or Po weren't tested."}, "notes": ["Spin–orbit coupling is left out. Where an edge is made of the levels of Ta, other than s levels, it can change that carrier's mass severalfold, and the other values change with the mass.", "Masses are in electron masses, at the polar phonons' energy from each band edge, and α is the Fröhlich coupling. The model leaves out short-range forces, which can trap a carrier whatever its α.", "Here k is in the reciprocal vectors of the cell that is given.", "The remaining notes are on the crystal's structure and ground state.", "The gap in r²SCAN is typically 20 to 30% too narrow, by our tests."], "values": {"electron_frohlich_coupling": 2.62, "electron_polaron_binding_meV": 113, "electron_polaron_mass_m_e": 1.9, "hole_frohlich_coupling": 4.13, "hole_polaron_binding_meV": 185, "hole_polaron_mass_m_e": 7.9, "mean_longitudinal_polar_phonon_meV": 42}, "structure": {"cell": {"a": 11.253, "b": 5.655, "c": 11.063, "beta": 118.79}, "sites": [["Li", "4e", 0, 0.1142, 0.25], ["Li", "8f", 0.1788, 0.2103, 0.5451], ["Ba", "8f", 0.1514, 0.2794, 0.1107], ["Ta", "4e", 0, 0.6345, 0.25], ["N", "8f", 0.078, 0.1631, 0.6629], ["N", "8f", 0.1373, 0.4276, 0.387]], "relaxed_in": "r²SCAN", "starting_structure": "a calculated one from the Materials Project"}, "ground_state": {"method": "r²SCAN", "program": "dft", "energy_above_hull_meV_per_atom": 0, "magnetic_order": "none"}, "notes_on_the_results": {"notes": ["ε∞ is 5.35 and ε₀ is 17.3, and 1/ε∞ − 1/ε₀, as a mean over directions, is 0.129. The longitudinal polar modes that screen most lie between 17 and 94 meV. One mean stands for them only roughly.", "Electrons, at a point near k = (0.17, 0.25, 0.17): the conductivity mass is 1.1, and α uses ⟨√m⟩² = 1.1. Summed over the polar modes, α is 2.62, and with a mean phonon of 42 meV the length √(ħ/2mω) is 9.1 Å. The polaron is bound by 113 meV, and its mass is 1.9.", "Holes, at a point near k = (0.49, 0.43, −0.48): the conductivity mass is 2.3, and α uses ⟨√m⟩² = 2.8. Summed over the polar modes, α is 4.13, and with a mean phonon of 42 meV the length √(ħ/2mω) is 5.7 Å. The polaron is bound by 185 meV, and its mass is 7.9. With the band's anisotropy, the coupling adds to the polaron's mass, to first order, as α = 5.23 would in a round band. By direction and band, the masses run from about 1.2 to 10 or more, so one mass stands for them only roughly. So heavy a carrier, with so short a length, may really be a small polaron, which this model doesn't describe.", "Each band within 0.12 eV of an edge is calculated out to 0.4 Å⁻¹ from it, and interpolated smoothly between the calculated directions. The conductivity mass is from the carriers' mean squared speed in those bands, by Boltzmann's weights. Their kT is set to two fifths of the phonons' energy, so that a parabolic band's current would be carried at that energy.", "For the coupling and the range of masses, a band is taken as a parabola in each direction, which understates α and the polaron's mass where it flattens further out. Where it doesn't reach the phonons' energy, the parabola is fitted where it comes nearest to that, and is rough. In the coupling, a split-off band counts by its Boltzmann factor at 300 K, or is left out if it's over 0.04 eV away and flat in some direction. A polaron's mass is the conductivity mass times the factor that Feynman's whole solution gives for the ellipsoid that best fits its band."]}, "run_times": {"this_property": ["r²SCAN DFPT Γ-point phonons, permittivity and Born charges with their ground state (20 atoms, 64 k-points, further k-points of its own for the field's response): 36 s on 16 vCPUs (AMD EPYC).", "r²SCAN single point with band energies, 2 runs (20 atoms, 30 k-points, bands at 393 k-points): 19 to 25 s each on 16 vCPUs (AMD EPYC).", "r²SCAN single point with band energies, 2 runs (20 atoms, 30 k-points, bands at 1 k-point): 8 to 10 s each on 4 vCPUs (AMD EPYC).", "Together these used 23 vCPU-minutes."]}}